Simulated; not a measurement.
{"material": "amorphous SiO₂/largely crystalline HfO₂ with an oxide layer of 50% Ta and 50% W, at 3.6×10¹⁴ cations/cm²", "family": "thinner and thicker dipole layers between amorphous silica and largely crystalline hafnia", "design": {"dopant": "W", "codopant": "Ta", "share": 50, "cations": 4}, "added_cations_1e14_per_cm2": {"Ta": 1.81, "W": 1.81}, "method": "Learned potentials made this structure. NEP89 quenched the two films, and PET-MAD relaxed them, and then, with every mass set to 25 u, melted the middle of the stack at 5000 K, held it at 3200 K for 4.5 ps, cooled it to 1400 K in 9 ps and then to 100 K, and relaxed it. r²SCAN at 500 eV (PAW, Γ point, dipole correction) then relaxed it for up to 12 steps, towards 0.12 eV/Å. Atoms tagged 0 stayed where the potentials put them, and those tagged 2 moved as one body. The undoped stacks' and crystalline oxides' values were calculated beforehand in the DFT code, with the same PAW files. A threshold shift is the vacuum step of a blank, which is the same stack with a layer of HfO₂, less this stack's. The blank's layer has as many cations as this one. What HSE06 adds to the blank is taken from a blank with eight. No cell was tested for whether bonds still join the silica to the hafnia.", "check_against_measurements": "At this dose the method failed its check. With La, Al and Y, mean shifts from the blank were 0.165 V off, where predicting no shift gives 0.166, though the three came out in the measured order. From the stack with no layer, which wasn't the check's zero, they were 0.05 V off. The measured values were interpolated or scaled from other doses, and the other elements and quantities are unchecked at this one. Measured with Ta alone, in other stacks: about +0.1 V from a cap of unknown dose (Sato et al., VLSI Symposium 2008). No measured shift was compared for W.", "limits": "There is no silicon channel, gate metal or fixed charge, and the layer was put at the interface by hand. The potentials have no explicit long-range electrostatics. PET-MAD's energies favour large dipoles more than r²SCAN's do, so it probably exaggerates differences between layers. The slab's free faces can set its gap. The melt's height is fixed by an assumed volume for each oxide, which the added thickness mostly repeats.", "note": "This is one small glass. Its step scatters from glass to glass by 0.6 to 1.2 V, depending on the layer, so only the mean of many is a prediction. A state's shares are as the DFT code divides it among the atoms, and another division would give other shares.", "zero_of_the_shifts": "The blank only adds HfO₂ to HfO₂, which should shift nothing, yet its vacuum step lies 0.21 ± 0.05 V from that of the stack with no layer, for an unknown cause. So the zero of these shifts is unsure by about that much, and those from the blank were mostly more negative than the measured ones. This layer's mean shift is negative from the blank and positive from the stack with no layer, so the calculation doesn't show which way it moves a threshold.", "threshold_shift_of_all_cells_V": {"mean": -0.165, "standard_error": 0.078, "cells": 126, "mean_from_the_stack_with_no_layer": 0.047}, "r2SCAN": {"vacuum_step_hafnia_less_silica_eV": -1.543, "slab_gap_eV": 3.556, "highest_filled_state_shares": {"O": 0.95, "Si": 0.0, "Hf": 0.03, "W": 0.0, "Ta": 0.01}, "lowest_empty_state_shares": {"O": 0.37, "Si": 0.0, "Hf": 0.05, "W": 0.58, "Ta": 0.0}, "threshold_shift_V": 0.169, "largest_force_left_eV_per_angstrom": 0.106, "dopants": {"Ta": {"effective_coordination_number": 4.87, "oxygen_bond_angstrom": 1.942, "share_of_its_oxygens_on_Si": 0.1, "share_of_its_oxygens_on_Hf": 0.8}, "W": {"effective_coordination_number": 4.06, "oxygen_bond_angstrom": 1.809, "share_of_its_oxygens_on_Si": 0.0, "share_of_its_oxygens_on_Hf": 0.67}}, "Si_O_Si_bridges": 47, "oxygens_on_one_Si": 2, "O_O_bonds": 0}, "structure_from_the_learned_potentials": {"cell_angstrom": [10.5, 10.5, 28.0], "elements": "O O O O Si O Si O O O O O Si O O Si Si Si O Si Si O O O Si O Si O O Si O O O Si O O O O O Si Si O O Si O O O O O Si Si O O O O O O Si Si O Si O O O Si Si O O Si O O Si O Hf Hf O O O O O O O O O O O O Hf O O Hf Hf O O O Hf Hf O O Hf O Hf Hf O Hf Hf Hf Hf O O Hf O Hf O O O O O O O O O O Hf O O O O Hf Hf Hf Hf O O O O Hf O Hf O O Hf O O O W O O W Ta O O O O O O Ta O O", "tags": "010011110010000101000110111100010010000011101100100010111111000110101101212112222211122112221222111211121121112222121111211121222112122222212111111111111111111", "positions_angstrom": [[7.958, 3.794, 7.486], [6.076, 8.656, 9.982], [5.118, 6.359, 5.186], [9.864, 5.05, 5.936], [2.986, 9.462, 9.509], [1.053, 2.772, 9.746], [3.469, 4.188, 10.669], [7.034, 10.138, 11.927], [9.252, 0.925, 7.638], [0.346, 1.408, 5.505], [4.944, 4.418, 11.291], [6.62, 9.999, 7.5], [1.799, 3.466, 8.449], [5.679, 4.941, 7.275], [5.818, 0.955, 5.327], [0.062, 7.819, 11.883], [1.825, 1.175, 6.182], [6.185, 8.812, 11.617], [1.164, 7.209, 6.393], [4.845, 2.131, 5.878], [5.746, 4.946, 5.642], [6.55, 3.648, 9.525], [6.628, 2.324, 11.694], [1.703, 10.051, 6.188], [1.893, 1.769, 10.77], [2.8, 3.175, 14.48], [7.992, 6.4, 11.616], [6.871, 7.442, 12.142], [5.318, 7.782, 7.516], [0.31, 5.913, 6.967], [3.46, 8.271, 5.841], [3.001, 2.788, 11.378], [8.858, 8.914, 8.667], [5.643, 9.071, 8.449], [3.18, 8.255, 10.65], [2.117, 8.838, 8.266], [7.311, 4.863, 5.178], [4.976, 3.59, 5.126], [1.847, 2.175, 7.47], [2.095, 8.552, 6.668], [9.377, 7.492, 9.224], [10.227, 9.345, 12.335], [7.727, 0.777, 9.739], [9.296, 1.217, 6.008], [9.412, 6.756, 12.374], [3.272, 3.89, 9.059], [4.357, 10.012, 8.767], [9.771, 6.56, 7.993], [8.224, 6.701, 10.035], [6.4, 3.652, 7.959], [5.002, 7.804, 5.916], [8.697, 2.614, 5.432], [0.106, 7.733, 10.257], [8.28, 0.032, 5.459], [10.186, 0.131, 10.039], [8.968, 1.237, 12.082], [2.676, 5.591, 10.895], [8.971, 0.041, 8.959], [7.544, 1.04, 11.345], [1.488, 7.372, 12.456], [6.719, 10.214, 5.863], [3.318, 1.574, 5.604], [5.481, 2.404, 7.388], [1.015, 1.224, 12.014], [10.228, 0.323, 11.665], [8.514, 4.124, 5.99], [2.443, 0.376, 10.102], [6.064, 8.851, 5.238], [6.424, 3.824, 11.106], [4.963, 9.079, 12.686], [1.253, 4.799, 7.7], [2.9, 6.982, 11.737], [6.164, 2.463, 21.05], [8.533, 9.468, 18.741], [7.629, 2.46, 22.443], [3.526, 0.437, 14.435], [1.896, 9.571, 17.217], [0.911, 5.963, 21.054], [0.911, 9.468, 21.05], [0.914, 2.466, 21.06], [8.887, 9.476, 20.852], [3.675, 7.717, 22.809], [4.749, 0.773, 19.136], [9.994, 4.281, 19.242], [9.87, 2.479, 17.331], [6.481, 4.209, 22.872], [3.638, 9.477, 20.854], [0.613, 0.736, 17.519], [7.436, 0.744, 18.803], [3.673, 4.215, 22.82], [5.051, 7.711, 21.344], [7.634, 5.96, 22.442], [9.958, 7.648, 19.039], [1.236, 7.716, 22.862], [8.889, 2.464, 20.861], [5.045, 0.713, 21.342], [4.349, 6.411, 14.909], [1.099, 1.051, 15.472], [8.29, 5.544, 14.499], [10.295, 0.716, 21.345], [2.143, 0.785, 18.982], [5.903, 7.773, 17.527], [3.307, 9.534, 18.746], [6.486, 7.711, 22.868], [3.15, 6.083, 18.72], [5.97, 0.583, 17.262], [7.634, 9.465, 22.439], [3.344, 2.407, 18.719], [7.141, 9.36, 17.247], [9.937, 0.719, 19.247], [2.383, 5.963, 22.439], [6.161, 9.462, 21.054], [2.382, 2.464, 22.448], [8.921, 4.215, 22.816], [2.237, 4.204, 19.0], [1.23, 0.713, 22.871], [4.197, 1.827, 16.806], [1.942, 2.578, 17.171], [1.548, 6.028, 17.348], [7.415, 4.191, 18.975], [8.92, 0.713, 22.817], [2.164, 7.824, 18.997], [4.746, 4.116, 18.739], [8.415, 5.951, 18.855], [6.478, 0.713, 22.868], [5.214, 4.56, 15.602], [3.672, 0.716, 22.816], [1.233, 4.217, 22.874], [10.298, 7.716, 21.34], [8.491, 2.46, 18.769], [0.731, 7.958, 17.414], [10.297, 4.213, 21.348], [7.4, 7.689, 19.051], [8.888, 5.966, 20.856], [8.926, 7.717, 22.81], [3.641, 5.961, 20.856], [2.382, 9.468, 22.438], [3.638, 2.468, 20.862], [5.046, 4.21, 21.347], [0.424, 4.442, 15.32], [6.162, 5.959, 21.057], [0.688, 4.172, 17.591], [6.86, 2.575, 17.11], [4.605, 9.442, 17.207], [5.792, 7.716, 15.24], [9.773, 5.801, 15.33], [4.238, 6.41, 17.066], [6.894, 5.937, 17.294], [2.76, 1.764, 15.423], [5.98, 4.254, 17.258], [0.006, 7.456, 15.448], [3.918, 6.555, 12.932], [5.966, 0.099, 15.279], [9.882, 9.59, 17.253], [9.445, 5.569, 17.123], [3.327, 8.159, 15.003], [4.725, 9.386, 14.552], [7.498, 4.864, 11.736], [4.714, 7.723, 19.223]]}, "structure_after_r2SCAN": {"cell_angstrom": [10.5, 10.5, 28.0], "elements": "O O O O Si O Si O O O O O Si O O Si Si Si O Si Si O O O Si O Si O O Si O O O Si O O O O O Si Si O O Si O O O O O Si Si O O O O O O Si Si O Si O O O Si Si O O Si O O Si O Hf Hf O O O O O O O O O O O O Hf O O Hf Hf O O O Hf Hf O O Hf O Hf Hf O Hf Hf Hf Hf O O Hf O Hf O O O O O O O O O O Hf O O O O Hf Hf Hf Hf O O O O Hf O Hf O O Hf O O O W O O W Ta O O O O O O Ta O O", "tags": "010011110010000101000110111100010010000011101100100010111111000110101101212112222211122112221222111211121121112222121111211121222112122222212111111111111111111", "positions_angstrom": [[7.958, 3.794, 7.486], [6.09, 8.688, 9.963], [5.118, 6.359, 5.186], [9.864, 5.05, 5.936], [2.966, 9.509, 9.468], [1.032, 2.806, 9.741], [3.452, 4.188, 10.62], [7.079, 10.144, 11.934], [9.252, 0.925, 7.638], [0.346, 1.408, 5.505], [4.912, 4.446, 11.25], [6.62, 9.999, 7.5], [1.799, 3.466, 8.449], [5.679, 4.941, 7.275], [5.818, 0.955, 5.327], [0.029, 7.853, 11.888], [1.825, 1.175, 6.182], [6.109, 8.914, 11.588], [1.164, 7.209, 6.393], [4.845, 2.131, 5.878], [5.746, 4.946, 5.642], [6.554, 3.66, 9.523], [6.612, 2.341, 11.69], [1.703, 10.051, 6.188], [1.884, 1.789, 10.735], [2.353, 3.621, 13.886], [7.851, 6.458, 11.638], [6.751, 7.525, 12.134], [5.318, 7.782, 7.516], [0.31, 5.913, 6.967], [3.46, 8.271, 5.841], [3.024, 2.775, 11.319], [8.858, 8.914, 8.667], [5.643, 9.071, 8.449], [3.074, 8.286, 10.561], [2.117, 8.838, 8.266], [7.311, 4.863, 5.178], [4.976, 3.59, 5.126], [1.847, 2.175, 7.47], [2.095, 8.552, 6.668], [9.341, 7.484, 9.221], [10.23, 9.376, 12.319], [7.72, 0.784, 9.741], [9.296, 1.217, 6.008], [9.314, 6.822, 12.465], [3.288, 3.865, 9.015], [4.357, 10.012, 8.767], [9.771, 6.56, 7.993], [8.187, 6.74, 10.077], [6.4, 3.652, 7.959], [5.002, 7.804, 5.916], [8.697, 2.614, 5.432], [0.046, 7.701, 10.281], [8.28, 0.032, 5.459], [10.18, 0.141, 10.029], [8.97, 1.279, 12.067], [2.593, 5.563, 10.787], [8.958, 0.045, 8.958], [7.541, 1.063, 11.348], [1.43, 7.292, 12.396], [6.719, 10.214, 5.863], [3.318, 1.574, 5.604], [5.481, 2.404, 7.388], [1.015, 1.249, 11.98], [10.22, 0.358, 11.649], [8.514, 4.124, 5.99], [2.422, 0.418, 10.04], [6.064, 8.851, 5.238], [6.388, 3.836, 11.099], [4.79, 9.368, 12.439], [1.253, 4.799, 7.7], [2.803, 6.995, 11.549], [5.619, 3.03, 20.513], [8.057, 10.037, 18.226], [7.083, 3.027, 21.906], [3.066, 0.843, 14.011], [1.404, 10.108, 16.647], [0.366, 6.53, 20.516], [0.366, 10.034, 20.513], [0.368, 3.033, 20.523], [8.341, 10.043, 20.316], [3.13, 8.284, 22.272], [4.22, 1.297, 18.598], [9.5, 4.852, 18.691], [9.376, 3.03, 16.795], [5.936, 4.776, 22.335], [3.093, 10.044, 20.317], [0.1, 1.283, 16.96], [6.935, 1.304, 18.332], [3.128, 4.782, 22.283], [4.506, 8.278, 20.807], [7.088, 6.527, 21.905], [9.48, 8.208, 18.503], [0.691, 8.283, 22.325], [8.344, 3.031, 20.324], [4.5, 1.28, 20.805], [4.121, 6.83, 14.567], [0.601, 1.585, 14.92], [7.621, 5.972, 14.246], [9.75, 1.283, 20.808], [1.617, 1.338, 18.419], [5.474, 8.324, 17.104], [2.802, 10.083, 18.181], [5.941, 8.278, 22.331], [2.619, 6.618, 18.214], [5.491, 1.167, 16.778], [7.088, 10.032, 21.902], [2.816, 2.955, 18.176], [6.641, 9.94, 16.796], [9.427, 1.284, 18.704], [1.838, 6.53, 21.902], [5.615, 10.029, 20.517], [1.837, 3.031, 21.91], [8.376, 4.782, 22.279], [1.711, 4.743, 18.444], [0.684, 1.28, 22.334], [3.684, 2.342, 16.29], [1.454, 3.144, 16.584], [1.124, 6.573, 16.778], [6.944, 4.768, 18.49], [8.375, 1.28, 22.28], [1.658, 8.379, 18.434], [4.257, 4.614, 18.351], [8.0, 6.514, 18.289], [5.933, 1.28, 22.331], [4.812, 4.951, 15.182], [3.126, 1.283, 22.279], [0.687, 4.784, 22.337], [9.753, 8.283, 20.803], [7.993, 3.017, 18.236], [0.234, 8.492, 16.845], [9.752, 4.78, 20.811], [6.942, 8.245, 18.574], [8.343, 6.533, 20.319], [8.38, 8.284, 22.272], [3.095, 6.528, 20.319], [1.837, 10.035, 21.9], [3.093, 3.035, 20.325], [4.5, 4.776, 20.81], [-0.126, 4.938, 14.764], [5.617, 6.526, 20.52], [0.181, 4.737, 17.01], [6.368, 3.132, 16.686], [4.113, 9.966, 16.606], [5.462, 8.24, 14.928], [9.256, 6.319, 14.689], [3.908, 6.786, 16.702], [6.477, 6.499, 16.816], [2.279, 2.252, 14.89], [5.513, 4.834, 16.888], [-0.536, 7.99, 14.929], [3.96, 6.722, 12.614], [5.55, 0.665, 14.818], [9.389, 10.141, 16.717], [9.053, 6.167, 16.559], [2.978, 8.489, 14.557], [4.321, 9.852, 14.249], [7.438, 4.905, 11.731], [4.188, 8.348, 18.706]]}, "run_times": ["melt and quench of 2 cells with the learned potential PET-MAD, 64 runs (159 atoms): 2,509 to 5,052 s each on 4 vCPUs (AMD EPYC, Intel Xeon).", "r²SCAN relaxation, 128 runs (159 atoms): 104 to 680 s each on 16 vCPUs (AMD EPYC, Intel Xeon).", "HSE06 single point, 4 runs (159 atoms): 399 to 726 s each on 16 vCPUs (AMD EPYC)."]}